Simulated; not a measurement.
{"formula": "NaIn2WF8", "space_group": "C2/m", "property": "relaxed structure and formation energy", "method": {"name": "r²SCAN+U (U = 3 eV on W)", "program": "dft", "known_error": "On oxides and halides with a U in our tests, it missed measured formation enthalpies by 0.03 eV per atom and volumes by 1% on average. Its competing phases and elements may have used any of our builds. Put on one zero, their energies agreed within 0.13 meV per atom in nine of ten, but about one magnetic run in fifty ended in another state."}, "notes": ["DFT took every step of the relaxation. No distortion of lower symmetry was looked for, except any that an order of spins or orbitals brings, so the crystal may be unstable against one.", "The hull is built from a list of measured and predicted phases of these elements, in the same method. Most of those were relaxed by a learned potential and then loosely by DFT, which in a few left the potential's cell as it was.", "The energies of the metals with a U, and of O₂, F₂ and Cl₂, each have a shift that is fitted to measured formation enthalpies.", "In our tests on fluorides of Cr and Co, the method favoured the metal's higher valence by about 0.2 eV per metal atom, which bears on the energy above the hull.", "A label such as F1 counts that element's sites, in the structure's order.", "The formation energy is relative to bcc Na, tetragonal In, W's fitted energy and F₂'s fitted energy.", "Our list of phases has no other structure of this formula, so none was compared.", "Its gap is called direct or indirect in the zone of the magnetic cell, which is twice as large as the crystal's primitive cell and folds its bands.", "The gap in r²SCAN+U may be too narrow, but a U on Mo or W can also open a gap in a crystal that is really a metal.", "The calculation leaves out spin–orbit coupling, which is strong on W, and can change or remove the moments, and with them the order and any gap.", "r²SCAN+U can choose the wrong magnetic order, or give one to a crystal that really has none."], "caution": "Some of these results are doubtful; see the notes after them.", "values": {"formation_energy_eV_per_atom": -2.504, "energy_above_hull_meV_per_atom": 181, "band_gap_eV": 0.42, "gap_is_direct": false, "least_direct_gap_eV": 0.54, "density_g_per_cm3": 5.17, "volume_Å3_per_atom": 15.76, "magnetic_order": "antiferromagnetic", "kind_of_order_is_decided_in_this_method": false, "net_moment_μB_per_formula_unit": 0.0, "dimensions_of_bonding": 3, "is_polar": false, "nearest_neighbours_Å": {"W–F": 1.95, "In–F": 2.21, "Na–F": 2.28}, "neighbours": {"Na": "8 F (2 at 2.28, 2 at 2.46 and 4 at 2.81 Å)", "In": "5 F (2 at 2.21, 1 at 2.28 and 2 at 2.60 Å) and 1 In at 3.11 Å", "W": "6 F (4 at 1.95 and 2 at 2.06 Å) [WF₆ octahedron, angles 85 to 95°]", "F1": "2 In at 2.21 Å (109° apart) and 1 Na at 2.46 Å", "F2": "1 W at 2.06 Å, 1 Na at 2.28 Å and 1 In at 2.28 Å", "F3": "1 W at 1.95 Å, 1 In at 2.60 Å and 1 Na at 2.81 Å"}, "shortest_distances_of_other_pairs_Å": {"Na–W": 3.35, "In–W": 3.9}, "lowest_mixture_of_other_formulas": [{"formula": "InF3", "space_group": "R-3c", "share_of_atoms": 0.5, "formation_energy_eV_per_atom": -2.82, "structure_is_from": "the Materials Project"}, {"formula": "NaInF4", "space_group": "P2_1", "share_of_atoms": 0.25, "formation_energy_eV_per_atom": -2.914, "structure_is_from": "our own calculations"}, {"formula": "Na2WF6", "space_group": "P4_2/mnm", "share_of_atoms": 0.188, "formation_energy_eV_per_atom": -2.916, "structure_is_from": "OQMD"}, {"formula": "W", "share_of_atoms": 0.062}], "energy_above_that_mixture_meV_per_atom": 181, "lower_form_from_a_second_start": {"space_group": "P-1", "cell": {"a": 5.35, "b": 6.023, "c": 7.251, "alpha": 105.22, "beta": 109.1, "gamma": 90.26}, "sites": [["Na", "1a", 0, 0, 0], ["In", "2i", 0.2611, 0.8159, 0.5023], ["W", "1e", 0.5, 0.5, 0], ["F", "2i", 0.0091, 0.9734, 0.6854], ["F", "2i", 0.2279, 0.4469, 0.7442], ["F", "2i", 0.2562, 0.3505, 0.0799], ["F", "2i", 0.3703, 0.7958, 0.0745]]}}, "structure": {"cell": {"a": 7.542, "b": 7.507, "c": 6.691, "beta": 93.06}, "sites": [["Na", "2a", 0, 0, 0], ["In", "4i", 0.4856, 0, 0.7308], ["W", "2c", 0, 0, 0.5], ["F", "4g", 0, 0.328, 0], ["F", "4i", 0.1832, 0, 0.7397], ["F", "8j", 0.1238, 0.1782, 0.3488]], "relaxed_in": "r²SCAN+U (U = 3 eV on W)", "before_relaxation": {"source": "a calculated one from the Alexandria database", "space_group": "P-1", "cell": {"a": 5.411, "b": 5.754, "c": 6.742, "alpha": 88.93, "beta": 87.51, "gamma": 87.78}, "sites": [["Na", "1a", 0, 0, 0], ["In", "2i", 0.494, 0.5126, 0.7327], ["W", "1b", 0, 0, 0.5], ["F", "2i", 0.0623, 0.7607, 0.2886], ["F", "2i", 0.1596, 0.8049, 0.7276], ["F", "2i", 0.3172, 0.1344, 0.4146], ["F", "2i", 0.3532, 0.3159, 0.0085]]}}, "notes_on_the_results": {"notes": ["A second start reached a lower form with another magnetic state, so the kind of order isn't decided.", "The crystal's relaxation began in space group P-1 with 12 atoms in the primitive cell, and ended within 0.03 Å of the higher symmetry of space group C2/m.", "Through its 8 F, Na shares faces with 2 W, edges with 4 In, and corners with 2 In. Through its 5 F, In shares edges with 2 Na and 1 In, and corners with 1 Na and 3 W. Through its 6 F, W shares faces with 2 Na, and corners with 6 In.", "Started from a learned potential's guess instead, DFT relaxes the crystal into another form, with space group P-1 and 17.67 Å³ per atom, which is 22 meV per atom lower, and which the energy above the hull doesn't count. That form is ferromagnetic, with moments of up to 0.45 μB within atomic spheres.", "Neighbours in that form: Na has 6 F (2 at 2.26, 2 at 2.32 and 2 at 2.34 Å) [NaF₆ octahedron, angles 82 to 98°]. In has 3 F (1 at 2.24, 1 at 2.28 and 1 at 2.82 Å, the nearest two 75° apart) [InF₃, with angles of 70, 75 and 81°; 1 more F at 3.21 Å]. W has 6 F (2 at 1.89, 2 at 1.90 and 2 at 1.92 Å) [WF₆ octahedron, angles 87 to 93°]. F1 has 2 In at 2.24 and 2.28 Å and 1 Na at 2.26 Å. F2 has 1 W at 1.89 Å and 1 In at 2.82 Å (W–F–In 143°). F3 and F4 have 1 W at 1.90 to 1.92 Å and 1 Na at 2.32 to 2.34 Å. The shortest In–In distance is 3.39 Å and Na–In 3.90 Å.", "The other values and the later notes are of the crystal, and not of that form.", "The lowest calculated mixture of competing phases rests on the fitted energy of W, with which that metal's compounds are usually off by 0.1 eV for each of its atoms, and seldom by over 0.3. Alloys and other metal-rich compounds of W are left out in r²SCAN+U, and one of them might lower the mixture.", "Occupations of the d shells' natural orbitals, out of 1 for each spin, with U = 3 eV on W: W, majority 0.99 × 2, 0.29, 0.25, 0.22 and minority 0.27, 0.24, 0.17, 0.13 × 2.", "The electrons with a U may settle in several states, and this is the lowest that a search found in this cell.", "Its bands and formation energy have no values with spin–orbit coupling, since the further runs for that didn't find the crystal's gap again, even without the coupling. In r²SCAN+U their gaps are 0.47 eV with it and 0.46 eV without it, on their own k-mesh."]}, "run_times": {"relaxation_and_ground_state": ["The learned potential PET-MAD, first guess at the structure, which DFT may not use (12 atoms): 24 s on 4 vCPUs (AMD EPYC).", "r²SCAN+U single point, 10 runs (12 atoms): from 16 s (48 k-points, light settings) to 38 s (48 k-points, spin-polarised) on 4 vCPUs (Intel Xeon), summing to 4.5 min.", "r²SCAN+U single point, 29 runs (spin-polarised): from 7 s (24 atoms, 24 k-points, light settings) to 46 s (12 atoms, 288 k-points) on 16 vCPUs, summing to 7.6 min.", "r²SCAN+U search for the lowest filling of the orbitals, 4 runs (spin-polarised, light settings): from 23 s to 5.3 min (both of those: 12 atoms, 12 k-points) on 4 vCPUs (Intel Xeon), summing to 8.3 min.", "r²SCAN+U relaxation, 10 runs (spin-polarised): from 17 s (12 atoms, 80 k-points, 2 steps) to 3.1 min (24 atoms, 4×4×4 k-mesh, 13 steps) on 16 vCPUs, summing to 14 min.", "r²SCAN+U single point with band energies, 5 runs (24 atoms, spin-polarised): from 24 s (45 k-points, bands at 16 k-points) to 1.8 min (120 k-points, bands at 115 k-points) on 16 vCPUs (Intel Xeon), summing to 5.6 min.", "r²SCAN+U+SOC single point with band energies (24 atoms, 45 k-points, bands at 16 k-points): 1.7 min on 16 vCPUs (Intel Xeon).", "Together these used 8.5 vCPU-hours."]}}